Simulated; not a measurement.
{"formula": "YbTcO3", "space_group": "R3c", "property": "magnetic ground state among collinear orders", "method": {"name": "r²SCAN", "program": "dft", "known_error": "On compounds of Ce, Yb and the actinides in our tests, it told rightly whether a magnet has a net moment or is an antiferromagnet in 29 of 41, and gave moments to 30 of 43 that have no magnetic order. Its competing phases and elements may have used any of our builds. Put on one zero, their energies agreed within 0.13 meV per atom in nine of ten, but about one magnetic run in fifty ended in another state."}, "notes": ["The moments are spins alone, and a site's is that within a sphere whose radius is about 0.4 of its atom's shortest bond. That holds only a third to three quarters of a 4d or 5d ion's spin.", "The values with spin–orbit coupling rest on a further run, with no atom moved and the spins started along c. All the others leave it out.", "r²SCAN binds trivalent Yb too weakly, by about 0.6 eV for each Yb atom beyond its usual error, and divalent YbCl₂ by 0.4, in our tests against measurement. It also puts Yb's filled 4f levels too high, which narrows the gap of a compound of divalent Yb or closes it.", "r²SCAN can give a metal moments that are too large, or that the real one lacks, and can choose the wrong order."], "caution": "Some of these results are doubtful; see the notes after them.", "values": {"magnetic_order": "ferromagnetic", "kind_of_order_is_decided_in_this_method": false, "net_moment_μB_per_formula_unit": 3.0, "magnetisation_T": 0.58, "site_moments_μB": {"Yb": 0.52, "Tc": 1.47, "O": 0.12}, "spin_polarisation_at_fermi_level_percent": -100, "whole_band_gap_of_the_insulating_spin_eV": 1.83, "with_spin_orbit": {"sizes_of_spin_moments_μB": {"Yb": 0.45, "Tc": 1.45}, "net_spin_moment_μB_per_formula_unit": 2.9}, "without_it_on_the_same_k_points": {"sizes_of_spin_moments_μB": {"Yb": 0.52, "Tc": 1.47}, "net_spin_moment_μB_per_formula_unit": 3.0}, "list_of_orders": [{"order": "parallel spins", "energy_meV_per_magnetic_atom": 0}, {"order": "spins opposed in 1/3 of the Tc–Tc pairs at 3.92 Å", "energy_meV_per_magnetic_atom": 7.0}, {"order": "spins opposed in 2/3 of the Tc–Tc pairs at 3.92 Å", "energy_meV_per_magnetic_atom": 11.4}, {"order": "spins opposed in half of the Tc–Tc pairs at 3.92 Å (0.4 μB on Yb)", "energy_meV_per_magnetic_atom": 20}, {"order": "spins opposed in all of the Tc–Tc pairs at 3.92 Å (0.4 μB on Yb)", "energy_meV_per_magnetic_atom": 22}]}, "structure": {"cell": {"a": 5.527, "c": 13.623}, "sites": [["Yb", "6a", 0, 0, 0], ["Tc", "6a", 0, 0, 0.2205], ["O", "18b", 0.0685, 0.3457, 0.2967]], "relaxed_in": "r²SCAN", "starting_structure": "a calculated one from the Open Quantum Materials Database"}, "ground_state": {"method": "r²SCAN", "program": "dft", "energy_above_hull_meV_per_atom": 104}, "notes_on_the_results": {"notes": ["By their coarse meshes of k-points, the list's energies can be several meV off.", "The polarisation is averaged over about 0.1 eV, and is negative since it favours the minority spin.", "The crystal's relaxation began in space group R-3c with 10 atoms in the primitive cell, and didn't keep that symmetry.", "Another structure of this formula, one built by analogy with a form of CaTcO₃, in space group Pnma, lies 50 meV per atom below the crystal.", "The magnetic order is undecided, since the lowest states are too close to rank with confidence. One of them has opposed spins and no net moment, and the values are for another. The pairs of Tc spins that O bridges at over 140° are Tc–O–Tc at 3.92 Å (147°).", "This is the lowest state found from 22 collinear starts. The list's distances and energies, per Yb or Tc atom, are from rougher runs with fewer k-points, on one structure close to the final one. With the two compared states relaxed and with the full k-points, the best other state lies 3.8 meV per Yb or Tc atom higher.", "The states in the list of orders may have different fillings of the f orbitals, and much of their differences in energy may not be a coupling of the spins.", "Parallel spins gain 50 meV per Yb or Tc atom by a distortion that changes the crystal's symmetry, to which an opposed order led, and the comparison allows for that. Much of that gain may come from another filling of the f orbitals, and not from the atoms' moves.", "It is a half-metal, with its gap in the majority spin.", "With an open 4f shell on Yb, the crystal may really have a gap: in our tests r²SCAN left none in NaYbS₂, to which HSE06 gave 2.2 eV.", "Spin–orbit coupling takes the ground state's density of states at the Fermi level from 0.33 to 0.41 per eV per atom. The coupling's change in the states at the Fermi level is only rough, above all near a band's edge, since its tetrahedra aren't corrected for the bands' curvature. The states vary steeply with energy near the Fermi level, so their average can be far from the density at that level itself."]}}